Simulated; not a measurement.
{"formula": "Co2PtTe4", "space_group": "Fd-3m", "property": "electric field gradients and quadrupole couplings", "method": {"name": "r²SCAN", "program": "dft", "known_error": "In our tests on 74 crystals, 83 quadrupole couplings of various elements lay typically 10% from the measured ones, and within 25% four times in five, though small ones can be far off."}, "notes": ["The gradients are for atoms at rest. Vzz is the tensor's principal value of largest size. A coupling is the size of eQVzz/h, for the isotope's tabulated quadrupole moment Q (Stone, IAEA, INDC(NDS)-0833, 2021).", "Spin–orbit coupling is left out, which can move the gradients at and beside Pt and Te. In our tests it moved some heavy elements' by next to nothing, and Bi's in Bi₂Se₃ by over half.", "The remaining notes are on the crystal's structure and ground state.", "r²SCAN puts the magnetic metals Cr, Fe and Co too low in energy beside many of their compounds, so this crystal's energy above the hull may be too high."], "caution": "Some of these results are doubtful; see the notes after them.", "values": {"sites": {"Co": {"Vzz_1e21_V_per_m2": -1.52, "asymmetry": 0.0, "Vzz_axis": "along ⟨111⟩", "isotope": "59Co", "quadrupole_coupling_size_MHz": 15.5, "highest_NQR_line_MHz": 3.31}, "Pt": {"Vzz_1e21_V_per_m2": 0.0}, "Te": {"Vzz_1e21_V_per_m2": 9.62, "asymmetry": 0.0}}}, "structure": {"origin_choice": 2, "cell": {"a": 10.746}, "sites": [["Co", "16c", 0, 0, 0], ["Pt", "8b", 0.375, 0.375, 0.375], ["Te", "32e", 0.2367, 0.2367, 0.2367]], "relaxed_in": "r²SCAN", "starting_structure": "a guess, made by putting other elements into a known structure and scaling its cell"}, "ground_state": {"method": "r²SCAN", "program": "dft", "energy_above_hull_meV_per_atom": 62, "magnetic_order": "none"}, "notes_on_the_results": {"notes": ["Among the atoms of Co, Vzz lies along 4 different directions.", "By Löwdin's projections, Co's d orbitals hold 8.01 electrons, and dxy + dx²−y² − (dxz + dyz)/2 − dz² is −0.04, with z along the axis of Vzz. These counts move charge from anions to cations, so they compare only between sites with like neighbours, and to about 0.03 electron. A positive imbalance makes Vzz more positive, but uneven p orbitals, which aren't counted, often outweigh it.", "At Te, a coarser mesh of k-points may change the gradient by up to a quarter, or by 0.04 × 10²¹ V/m² where it is small."]}, "run_times": {"this_property": ["r²SCAN single point with electric field gradients, 2 runs (14 atoms): 16 s (9×9×9 k-mesh) and 25 s (7×7×7 k-mesh) on 4 vCPUs.", "r²SCAN single point (14 atoms, 7×7×7 k-mesh): 37 s on 4 vCPUs (Intel Xeon).", "Together these used 5.2 vCPU-minutes."]}}